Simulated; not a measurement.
{"material": "amorphous SiO₂/largely crystalline HfO₂ with an oxide layer of 75% Y and 25% Ti", "family": "dipole layers between amorphous silica and largely crystalline hafnia", "design": {"dopant": "Ti", "codopant": "Y", "share": 75}, "added_cations_1e14_per_cm2": {"Ti": 1.81, "Y": 5.44}, "method": "Learned potentials made this structure. NEP89 quenched the two films, and PET-MAD relaxed them, and then, with every mass set to 25 u, melted the middle of the stack at 5000 K, held it at 3200 K for 4.5 ps, cooled it to 1400 K in 9 ps and then to 100 K, and relaxed it. r²SCAN at 500 eV (PAW, Γ point, dipole correction) then relaxed it for up to 12 steps, towards 0.12 eV/Å. Atoms tagged 0 stayed where the potentials put them, and those tagged 2 moved as one body. The undoped stacks' and crystalline oxides' values were calculated beforehand in the DFT code, with the same PAW files. A threshold shift is the vacuum step of a blank, which is the same stack with a layer of HfO₂, less this stack's.", "check_against_measurements": "This method missed its check: for six elements, differences between mean shifts were 0.32 V off, where 0.25 was allowed and predicting no change gives 0.44. That supports a large change's direction, and not its size. The other quantities are unchecked. Measured with Ti alone, in other stacks: about +0.25 V for 1 nm of its oxide (Maeng et al., Applied Physics Letters 96, 082905, 2010). Measured with Y alone, in other stacks: −0.14 V for 0.1 nm of its oxide, and −0.22 V for 0.7 nm (Zheng et al., IEEE Transactions on Electron Devices, 2022).", "limits": "There is no silicon channel, gate metal or fixed charge, and the layer was put at the interface by hand. The potentials have no explicit long-range electrostatics. PET-MAD's energies favour large dipoles more than r²SCAN's do, so it probably exaggerates differences between layers. The slab's free faces can set its gap. The melt's height is fixed by an assumed volume for each oxide, which the added thickness mostly repeats.", "note": "This is one small glass. Its step scatters from glass to glass by 0.6 to 1.2 V, depending on the layer, so only the mean of many is a prediction. A state's shares are as the DFT code divides it among the atoms, and another division would give other shares.", "zero_of_the_shifts": "The blank only adds HfO₂ to HfO₂, which should shift nothing, yet its vacuum step lies 0.26 ± 0.05 V from that of the stack with no layer, for an unknown cause. So the zero of these shifts is unsure by about that much, and those from the blank were mostly more negative than the measured ones. This layer's mean shift is negative from the blank and positive from the stack with no layer, so the calculation doesn't show which way it moves a threshold.", "threshold_shift_of_all_cells_V": {"mean": -0.217, "standard_error": 0.07, "cells": 128, "mean_from_the_stack_with_no_layer": 0.047}, "r2SCAN": {"vacuum_step_hafnia_less_silica_eV": -1.542, "slab_gap_eV": 3.075, "highest_filled_state_shares": {"Si": 0.03, "O": 0.96, "Hf": 0.0, "Y": 0.01, "Ti": 0.0}, "lowest_empty_state_shares": {"Si": 0.01, "O": 0.21, "Hf": 0.03, "Y": 0.01, "Ti": 0.75}, "threshold_shift_V": 0.146, "largest_force_left_eV_per_angstrom": 0.107, "dopants": {"Ti": {"effective_coordination_number": 3.63, "oxygen_bond_angstrom": 1.802, "share_of_its_oxygens_on_Si": 0.5, "share_of_its_oxygens_on_Hf": 0.62}, "Y": {"effective_coordination_number": 5.25, "oxygen_bond_angstrom": 2.254, "share_of_its_oxygens_on_Si": 0.38, "share_of_its_oxygens_on_Hf": 0.65}}, "Si_O_Si_bridges": 40, "oxygens_on_one_Si": 16, "O_O_bonds": 0}, "structure_from_the_learned_potentials": {"cell_angstrom": [10.5, 10.5, 29.0], "elements": "Si O O Si O O O O O O O O O O Si O O O O Si O Si O Si O O O Si O O Si O Si Si O O O O O Si O O Si Si Si Si Si O O O O O O Si Si O O O Si Si Si Si O O O O O O Si Si O O O O Hf O O Hf Hf O O Hf O O O O O Hf Hf O O Hf Hf O O Hf O O O O O Hf O O O Hf Hf Hf O O Hf O O O Hf O O O O O O O O Hf O Hf Hf Hf Hf O O O O O O O O Hf Hf Hf Hf O O O O O O Y Ti Y Ti O O O O Y Y Y O O O O Y O O", "tags": "100111110011010010000000101011011001100100010100000110010011110011111001221221222221111112221121211121212221121212221122112211212111221212221111111111111111111111111", "positions_angstrom": [[5.921, 5.78, 9.756], [6.033, 1.217, 6.23], [3.886, 8.082, 8.546], [4.574, 5.595, 12.456], [1.248, 1.102, 11.935], [0.874, 6.243, 11.738], [9.951, 0.377, 10.082], [6.933, 4.628, 10.176], [4.447, 2.524, 7.956], [1.002, 2.716, 5.193], [3.937, 1.834, 11.978], [6.678, 2.052, 10.221], [8.086, 0.843, 7.916], [1.377, 7.728, 9.619], [3.244, 1.565, 8.486], [6.092, 9.52, 7.762], [9.855, 2.344, 16.016], [9.304, 9.105, 7.965], [6.905, 5.936, 5.958], [1.547, 9.244, 5.797], [5.449, 5.414, 8.209], [9.769, 4.477, 8.426], [0.288, 3.91, 7.325], [2.596, 6.413, 5.92], [6.06, 6.561, 15.8], [10.462, 9.365, 5.518], [7.847, 9.502, 10.043], [6.982, 0.121, 6.932], [1.875, 3.621, 11.635], [4.675, 5.781, 10.825], [2.14, 1.703, 5.808], [8.474, 3.303, 11.821], [1.567, 4.932, 12.539], [4.805, 9.402, 8.733], [7.857, 9.764, 5.864], [8.929, 3.326, 9.192], [0.183, 9.16, 12.128], [8.753, 5.523, 7.735], [1.642, 5.239, 5.322], [2.386, 2.113, 11.449], [5.622, 3.816, 6.057], [9.032, 7.354, 5.901], [8.516, 5.862, 6.171], [7.906, 8.041, 10.773], [4.952, 2.414, 6.406], [10.368, 0.181, 11.734], [9.152, 8.893, 6.329], [4.192, 6.049, 5.9], [2.104, 0.169, 5.256], [2.278, 7.878, 5.215], [9.487, 4.816, 5.31], [2.691, 1.922, 9.894], [9.335, 7.258, 10.485], [5.515, 5.344, 6.573], [2.284, 7.912, 8.297], [5.143, 9.784, 10.277], [2.138, 6.531, 7.475], [2.01, 1.713, 7.444], [8.849, 10.287, 9.021], [0.319, 6.677, 10.248], [0.348, 1.38, 16.827], [7.801, 3.293, 10.392], [3.814, 0.082, 8.324], [1.738, 9.137, 7.4], [0.213, 5.298, 9.452], [9.295, 0.772, 12.81], [6.713, 7.194, 10.015], [5.178, 6.849, 13.259], [5.221, 7.563, 14.724], [0.465, 4.179, 5.735], [3.65, 2.209, 5.458], [0.678, 8.148, 15.064], [7.333, 10.111, 23.741], [2.085, 3.1, 23.758], [7.15, 8.497, 19.56], [2.086, 10.104, 23.746], [4.529, 6.597, 23.807], [2.162, 8.818, 16.251], [5.958, 3.1, 22.266], [9.773, 3.104, 23.804], [7.333, 3.107, 23.734], [0.713, 10.105, 22.274], [9.774, 6.607, 23.798], [0.104, 6.672, 20.133], [8.265, 4.396, 14.86], [8.329, 10.358, 15.91], [3.734, 6.725, 20.146], [5.307, 2.45, 13.569], [10.427, 4.88, 19.175], [2.085, 6.607, 23.756], [4.529, 3.095, 23.802], [0.715, 3.106, 22.283], [3.319, 4.756, 19.879], [6.799, 6.573, 20.035], [10.098, 4.855, 21.989], [3.915, 8.645, 19.655], [2.122, 8.352, 21.794], [0.871, 10.142, 20.209], [8.73, 3.615, 19.611], [2.981, 8.081, 17.969], [7.37, 8.354, 21.789], [9.544, 8.879, 16.347], [10.096, 8.356, 21.983], [8.729, 9.887, 20.074], [2.124, 4.857, 21.801], [8.628, 8.355, 23.371], [3.377, 1.347, 23.379], [8.855, 1.493, 19.862], [10.277, 1.222, 18.391], [7.371, 4.862, 21.785], [1.822, 1.426, 19.519], [4.528, 10.097, 23.805], [1.883, 1.902, 17.311], [9.774, 10.105, 23.797], [8.624, 1.355, 23.368], [7.368, 1.356, 21.783], [9.5, 5.534, 17.597], [5.754, 9.904, 20.214], [10.097, 1.358, 21.984], [4.842, 1.348, 21.983], [0.58, 8.624, 17.736], [6.948, 1.924, 14.539], [4.847, 4.851, 21.992], [3.377, 8.347, 23.38], [4.899, 4.861, 18.653], [6.913, 4.634, 19.377], [8.625, 4.855, 23.371], [8.023, 5.712, 16.161], [5.959, 10.101, 22.272], [3.366, 2.7, 19.721], [3.33, 0.076, 19.218], [5.145, 1.717, 17.125], [2.121, 1.36, 21.795], [4.845, 8.349, 21.989], [5.377, 4.25, 12.873], [7.335, 6.606, 23.75], [8.589, 8.229, 18.159], [0.716, 6.606, 22.28], [5.964, 6.601, 22.277], [3.38, 4.848, 23.385], [10.27, 8.594, 19.498], [8.702, 7.456, 15.187], [5.844, 9.006, 14.607], [1.85, 4.975, 18.634], [5.498, 8.245, 18.414], [3.809, 2.482, 14.807], [0.466, 4.626, 13.638], [9.409, 2.993, 13.694], [3.561, 1.539, 16.32], [7.577, 2.15, 16.578], [5.444, 0.947, 10.954], [3.714, 7.547, 15.459], [6.087, 0.712, 12.527], [0.594, 10.464, 16.106], [3.334, 10.365, 15.857], [5.18, 1.388, 19.295], [10.055, 7.496, 13.281], [7.499, 10.097, 13.859], [6.027, 3.131, 20.26], [0.642, 3.006, 20.189], [7.399, 1.331, 18.638], [7.136, 4.297, 17.407], [4.504, 6.591, 17.399], [7.946, 8.245, 12.38], [3.025, 5.488, 12.945]]}, "structure_after_r2SCAN": {"cell_angstrom": [10.5, 10.5, 29.0], "elements": "Si O O Si O O O O O O O O O O Si O O O O Si O Si O Si O O O Si O O Si O Si Si O O O O O Si O O Si Si Si Si Si O O O O O O Si Si O O O Si Si Si Si O O O O O O Si Si O O O O Hf O O Hf Hf O O Hf O O O O O Hf Hf O O Hf Hf O O Hf O O O O O Hf O O O Hf Hf Hf O O Hf O O O Hf O O O O O O O O Hf O Hf Hf Hf Hf O O O O O O O O Hf Hf Hf Hf O O O O O O Y Ti Y Ti O O O O Y Y Y O O O O Y O O", "tags": "100111110011010010000000101011011001100100010100000110010011110011111001221221222221111112221121211121212221121212221122112211212111221212221111111111111111111111111", "positions_angstrom": [[5.934, 5.794, 9.741], [6.033, 1.217, 6.23], [3.886, 8.082, 8.546], [4.598, 5.62, 12.418], [1.276, 1.123, 11.935], [0.904, 6.255, 11.713], [9.978, 0.398, 10.056], [6.953, 4.657, 10.172], [4.447, 2.524, 7.956], [1.002, 2.716, 5.193], [3.954, 1.87, 11.979], [6.668, 2.078, 10.196], [8.086, 0.843, 7.916], [1.376, 7.737, 9.614], [3.244, 1.565, 8.486], [6.092, 9.52, 7.762], [9.939, 2.38, 15.938], [9.304, 9.105, 7.965], [6.905, 5.936, 5.958], [1.547, 9.244, 5.797], [5.449, 5.414, 8.209], [9.769, 4.477, 8.426], [0.288, 3.91, 7.325], [2.596, 6.413, 5.92], [6.094, 6.57, 15.724], [10.462, 9.365, 5.518], [7.866, 9.52, 10.039], [6.982, 0.121, 6.932], [1.887, 3.644, 11.615], [4.674, 5.788, 10.79], [2.14, 1.703, 5.808], [8.473, 3.318, 11.802], [1.597, 4.96, 12.518], [4.805, 9.402, 8.733], [7.857, 9.764, 5.864], [8.931, 3.32, 9.183], [0.211, 9.177, 12.076], [8.753, 5.523, 7.735], [1.642, 5.239, 5.322], [2.41, 2.138, 11.446], [5.622, 3.816, 6.057], [9.032, 7.354, 5.901], [8.516, 5.862, 6.171], [7.918, 8.055, 10.76], [4.952, 2.414, 6.406], [10.399, 0.197, 11.698], [9.152, 8.893, 6.329], [4.192, 6.049, 5.9], [2.104, 0.169, 5.256], [2.278, 7.878, 5.215], [9.487, 4.816, 5.31], [2.704, 1.916, 9.897], [9.345, 7.265, 10.476], [5.515, 5.344, 6.573], [2.284, 7.912, 8.297], [5.155, 9.783, 10.274], [2.138, 6.531, 7.475], [2.01, 1.713, 7.444], [8.865, 10.3, 9.011], [0.324, 6.681, 10.234], [0.43, 1.422, 16.755], [7.797, 3.306, 10.376], [3.814, 0.082, 8.324], [1.738, 9.137, 7.4], [0.211, 5.296, 9.453], [9.323, 0.798, 12.758], [6.723, 7.212, 10.001], [5.219, 6.884, 13.187], [5.278, 7.591, 14.655], [0.465, 4.179, 5.735], [3.65, 2.209, 5.458], [0.738, 8.183, 14.986], [7.457, 10.157, 23.647], [2.209, 3.146, 23.664], [7.246, 8.533, 19.467], [2.209, 10.15, 23.652], [4.652, 6.643, 23.713], [2.241, 8.879, 16.149], [6.081, 3.146, 22.173], [9.896, 3.15, 23.71], [7.456, 3.153, 23.64], [0.836, 10.151, 22.18], [9.898, 6.653, 23.704], [0.23, 6.707, 20.03], [8.324, 4.407, 14.815], [8.427, 10.396, 15.835], [3.779, 6.78, 20.032], [5.353, 2.488, 13.531], [10.554, 4.928, 19.046], [2.209, 6.653, 23.663], [4.652, 3.141, 23.708], [0.838, 3.152, 22.189], [3.414, 4.798, 19.803], [6.894, 6.622, 19.979], [10.222, 4.901, 21.895], [4.018, 8.694, 19.546], [2.245, 8.398, 21.701], [0.98, 10.187, 20.116], [8.854, 3.666, 19.487], [3.076, 8.157, 17.866], [7.493, 8.4, 21.696], [9.624, 8.913, 16.282], [10.22, 8.402, 21.889], [8.834, 9.937, 19.982], [2.248, 4.903, 21.708], [8.751, 8.401, 23.278], [3.501, 1.393, 23.286], [8.944, 1.53, 19.775], [10.365, 1.259, 18.31], [7.495, 4.908, 21.691], [1.935, 1.472, 19.432], [4.652, 10.143, 23.711], [1.96, 1.961, 17.233], [9.898, 10.151, 23.703], [8.748, 1.401, 23.274], [7.492, 1.402, 21.689], [9.608, 5.586, 17.488], [5.863, 9.947, 20.116], [10.22, 1.404, 21.89], [4.965, 1.394, 21.889], [0.679, 8.675, 17.656], [7.001, 1.958, 14.483], [4.97, 4.897, 21.898], [3.501, 8.393, 23.286], [5.015, 4.924, 18.614], [7.023, 4.69, 19.308], [8.748, 4.901, 23.278], [8.084, 5.748, 16.086], [6.082, 10.147, 22.178], [3.482, 2.744, 19.642], [3.429, 0.129, 19.114], [5.229, 1.79, 17.052], [2.245, 1.406, 21.701], [4.969, 8.395, 21.895], [5.412, 4.282, 12.834], [7.458, 6.652, 23.657], [8.69, 8.26, 18.084], [0.839, 6.652, 22.186], [6.087, 6.647, 22.183], [3.504, 4.894, 23.291], [10.378, 8.637, 19.415], [8.763, 7.489, 15.13], [5.928, 9.019, 14.547], [1.987, 5.025, 18.508], [5.597, 8.236, 18.333], [3.856, 2.566, 14.762], [0.5, 4.66, 13.623], [9.464, 3.004, 13.64], [3.638, 1.6, 16.266], [7.659, 2.227, 16.507], [5.441, 0.957, 10.928], [3.77, 7.597, 15.369], [6.088, 0.734, 12.5], [0.683, 10.509, 16.029], [3.42, 10.43, 15.777], [5.288, 1.435, 19.212], [10.078, 7.512, 13.238], [7.549, 10.15, 13.811], [6.162, 3.17, 20.168], [0.771, 3.068, 20.094], [7.495, 1.376, 18.549], [7.216, 4.353, 17.337], [4.521, 6.594, 17.314], [7.972, 8.265, 12.364], [3.056, 5.504, 12.933]]}, "run_times": ["melt and quench of 2 cells with the learned potential PET-MAD, 64 runs (165 atoms): 2,120 to 9,281 s each on 4 vCPUs (AMD EPYC, Intel Xeon).", "r²SCAN relaxation, 128 runs (165 atoms): 113 to 1,138 s each on 16 vCPUs (AMD EPYC, Intel Xeon).", "HSE06 single point, 4 runs (165 atoms): 720 to 931 s each on 16 vCPUs (Intel Xeon)."]}